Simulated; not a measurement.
{"formula": "CuAu14In", "space_group": "Amm2", "property": "plasma frequency and Fermi velocity", "method": {"name": "r²SCAN", "program": "The DFT code and BoltzTraP2 26.3.1", "known_error": "In our tests on 28 metals, its plasma frequencies missed the measured ones by 13% in the median and were mostly too high, most of all in the magnets Fe and FeSn, at 1.7 and 2.6 times the measured."}, "notes": ["BoltzTraP2 interpolated the bands from 6444 irreducible k-points. The sums over the Fermi surface are at 300 K, without spin–orbit coupling. The plasma frequency is Drude's, unscreened. All electrons are taken to have one mean free path λ, which isn't calculated. Correlations that make electrons heavier are left out."], "structure": {"cell": {"a": 9.507, "b": 5.87, "c": 9.991}, "sites": [["Cu", "2a", 0, 0, 0], ["Au", "2b", 0.5, 0, 0.1587], ["Au", "2b", 0.5, 0, 0.6592], ["Au", "4c", 0.2444, 0, 0.8307], ["Au", "4c", 0.2524, 0, 0.3294], ["Au", "4d", 0, 0.2476, 0.2499], ["Au", "4e", 0.5, 0.2485, 0.9104], ["Au", "8f", 0.2434, 0.246, 0.078], ["In", "2a", 0, 0, 0.4991]], "relaxed_in": "r²SCAN", "starting_structure": "a calculated one from the Alexandria database"}, "values": {"plasma_frequency_eV": 6.93, "rms_fermi_velocity_1e5_m_per_s": 10.6, "resistivity_times_mean_free_path_1e-16_ohm_m2": 11.5, "lowest_plasma_frequency_eV": 6.7, "highest_plasma_frequency_eV": 7.21, "resistivity_times_mean_free_path_along_best_axis_1e-16_ohm_m2": 10.8, "resistivity_times_mean_free_path_along_worst_axis_1e-16_ohm_m2": 12.1}, "ground_state": {"method": "r²SCAN", "program": "dft", "energy_above_hull_meV_per_atom": 17, "magnetic_order": "none"}, "notes_on_the_results": {"notes": ["The plasma frequency is 7.21 eV along b, 6.86 along c and 6.70 along a, with a root mean square of 6.93. On their own k-mesh, these sums have 0.28 states per eV and atom at the Fermi level.", "The resistivity times λ is 10.8 × 10⁻¹⁶ Ω m² along b, 11.8 along c and 12.1 along a, with a harmonic mean of 11.5."]}, "run_times": {"this_property": ["r²SCAN single point with band energies, 25 runs (16 atoms, 180 k-points): from 22 s (bands at 60 k-points) to 2.3 min (bands at 593 k-points) on 16 vCPUs, summing to 38 min.", "BoltzTraP2, band interpolation and Boltzmann transport, 5 runs (16 atoms, 7 bands): from 11 s (60 irreducible k-points) to 62 s (2,371 irreducible k-points) on 4 vCPUs (AMD EPYC), summing to 2.4 min.", "BoltzTraP2, band interpolation and Boltzmann transport (16 atoms, 7 bands, 6,444 irreducible k-points): 2.8 min on 32 vCPUs (AMD EPYC).", "Together these used 12 vCPU-hours."]}}